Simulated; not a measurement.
{"formula": "Ti2Nb3B6", "space_group": "Cmmm", "property": "orbital make-up of the electronic states", "method": {"name": "r²SCAN, with Löwdin's projections of the states", "program": "our DFT code", "known_error": "In our tests on 61 crystals, our DFT code and VASP agreed within 0.05 eV on a centre and 1 point on a share nine times in ten, but another choice of orbitals often changes a share by 10 to 60% of itself, and typically moves a centre by 0.1 eV, or by 0.3 for an early metal's d and 0.7 for a metal's p."}, "notes": ["Our DFT code projects the states on free atoms' orbitals, made orthogonal by Löwdin's method, and our own script averages over energy, so counts and shares are approximate.", "A shell's centre is the mean energy of the middle 80% of its filled states, over all its element's atoms, and its marks are the means around their 10% and 90% points. Its count includes its share of the bonds, so a formally empty shell has one too.", "Energies are from the Fermi level, and states are counted down to −17 eV. A shell may have gaps between its marks, so its centre is a mean and needn't be a level. Weight in a distant band can pull a mark far out, and the centre too.", "Densities of states are of both spins, and are converged to about 5%, except beside narrow peaks and in dips. Those at the Fermi level are averaged over about 0.1 eV, so beside a steep edge they take in its tail.", "The rest of the states lies in shells that aren't named, such as most elements' outer s, or in no orbital, as between the atoms. Most metals' empty p shells aren't projected on, so their neighbours' counts and shares take in part of that weight."], "values": {"filled_shells": {"Ti 3d": {"electrons_per_atom": 2.8, "centre_eV": -2.11, "lower_mark_eV": -5.6, "upper_mark_eV": -0.5}, "Nb 4d": {"electrons_per_atom": 4.1, "centre_eV": -3.06, "lower_mark_eV": -7.7, "upper_mark_eV": -0.7}, "B 2p": {"electrons_per_atom": 2.5, "centre_eV": -4.37, "lower_mark_eV": -8.8, "upper_mark_eV": -1.9}}, "states_at_the_fermi_level_per_eV_per_atom": 0.2, "mean_states_per_eV_per_atom_in_ranges_from_the_fermi_level": {"−1.5 to 0 eV": 0.42, "−0.3 to 0 eV": 0.25, "0 to 0.3 eV": 0.17, "0 to 1.5 eV": 0.29}, "shares_at_the_fermi_level_percent": {"Nb 4d": 48, "Ti 3d": 37, "B 2p": 11, "the rest": 3}, "states_at_the_fermi_level_per_eV_per_atom_of_its_element": {"Ti 3d": 0.4, "Nb 4d": 0.35, "B 2p": 0.041}}, "structure": {"cell": {"a": 3.1, "b": 22.607, "c": 3.285}, "sites": [["Ti", "4i", 0, 0.3864, 0], ["Nb", "2a", 0, 0, 0], ["Nb", "4j", 0, 0.1932, 0.5], ["B", "4i", 0, 0.2721, 0], ["B", "4j", 0, 0.0819, 0.5], ["B", "4j", 0, 0.4597, 0.5]], "relaxed_in": "r²SCAN", "starting_structure": "a calculated one from the Open Quantum Materials Database"}, "ground_state": {"method": "r²SCAN", "program": "our DFT code", "energy_above_hull_meV_per_atom": 19, "magnetic_order": "none"}, "notes_on_the_results": {"notes": ["Within 1.5 eV of the Fermi level the density of states, per eV and atom and averaged over about 0.1 eV, is highest (0.72) at −1.00 eV. It stays above half of that from −1.48 to −0.63 eV. Within 1.5 eV of the Fermi level it is lowest (0.16) at +0.20 eV."]}, "run_times": {"this_property": ["Our DFT code, r²SCAN single point with density of states (11 atoms, 1,584 k-points, 8,820-point k-mesh for the density of states): 45 s on 16 vCPUs (AMD EPYC)."]}}